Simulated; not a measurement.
{"formula": "Ca2PdCl8", "space_group": "C2/m", "property": "relaxed structure and formation energy", "method": {"name": "r²SCAN+rVV10", "program": "dft"}, "notes": ["A learned potential took the relaxation's first steps, and DFT finished it. No distortion of lower symmetry was looked for, except any that an order of spins or orbitals brings, so the crystal may be unstable against one.", "The hull is built from a list of measured and predicted phases of these elements, in the same method. Most of those were relaxed by a learned potential and then loosely by DFT, which in a few left the potential's cell as it was.", "In our tests the cohesive energies of 22 transition metals missed by 0.4 eV per atom on average, and a compound carries its elements' errors in proportion.", "A label such as Cl1 counts that element's sites, in the structure's order.", "The formation energy is relative to fcc Ca, fcc Pd (ferromagnetic in r²SCAN+rVV10, unlike the real metal; the moments lower that metal by about 10 meV per Pd atom) and Cl₂ molecules.", "Our list of phases has no other structure of this formula, so none was compared.", "In our tests on compounds of Rh, Ir, Pd, Pt or Au with oxygen or a halogen, the gap in r²SCAN+rVV10 was typically 30 to 50% narrower than HSE06's, which may itself be too wide."], "structure": {"cell": {"a": 13.814, "b": 6.139, "c": 6.733, "beta": 92.08}, "sites": [["Ca", "4i", 0.1376, 0, 0.5468], ["Pd", "2a", 0, 0, 0], ["Cl", "4i", 0.1667, 0, 0.9509], ["Cl", "4i", 0.3151, 0, 0.4286], ["Cl", "8j", 0.0237, 0.2483, 0.2563]], "relaxed_in": "r²SCAN+rVV10", "before_relaxation": {"source": "a calculated one from the Alexandria database", "space_group": "C2/m", "cell": {"a": 14.347, "b": 6.233, "c": 6.833, "beta": 91.21}, "sites": [["Ca", "4i", 0.1376, 0, 0.5393], ["Pd", "2a", 0, 0, 0], ["Cl", "4i", 0.1613, 0, 0.9412], ["Cl", "4i", 0.3131, 0, 0.4419], ["Cl", "8j", 0.0234, 0.2458, 0.2563]]}}, "values": {"formation_energy_eV_per_atom": -1.724, "energy_above_hull_meV_per_atom": 73, "cohesive_energy_eV_per_atom": 3.48, "band_gap_eV": 1.33, "gap_is_direct": false, "least_direct_gap_eV": 1.45, "density_g_per_cm3": 2.74, "volume_Å3_per_atom": 25.93, "magnetic_order": "none", "dimensions_of_bonding": 3, "is_polar": false, "nearest_neighbours_Å": {"Pd–Cl": 2.32, "Ca–Cl": 2.6}, "neighbours": {"Ca": "8 Cl at 2.60 to 3.14 Å", "Pd": "6 Cl (4 at 2.32 and 2 at 2.34 Å) [PdCl₆ octahedron, angles 82 to 98°]", "Cl1": "1 Pd at 2.34 Å and 1 Ca at 2.74 Å", "Cl2": "3 Ca (1 at 2.60 and 2 at 3.14 Å)", "Cl3": "1 Pd at 2.32 Å and 2 Ca at 2.90 and 3.04 Å"}, "shortest_distances_of_other_pairs_Å": {"Ca–Pd": 3.65, "Ca–Ca": 3.83}, "lowest_mixture_of_other_formulas": [{"formula": "CaPdCl6", "space_group": "C2/c", "share_of_atoms": 0.727, "formation_energy_eV_per_atom": -1.417, "structure_is_from": "Alexandria"}, {"formula": "CaCl2", "space_group": "Pbca", "share_of_atoms": 0.273, "formation_energy_eV_per_atom": -2.808, "structure_is_by_analogy": true}], "energy_above_that_mixture_meV_per_atom": 73}, "notes_on_the_results": {"notes": ["Through its 8 Cl, Ca shares faces with 1 Ca and 1 Pd, edges with 2 Ca and 1 Pd, and corners with 2 Ca. Through its 6 Cl, Pd shares faces with 2 Ca, and edges with 2 Ca.", "The CaCl₂ in the mixture lies 10 meV per atom below a measured form, which is in space group Pnnm (COD 1011280).", "No moments survive from a start with parallel spins.", "The band gap is indirect, from a point near k = (0.17, 0, 0.2) to the zone-boundary point k = (0.5, 0.5, −0.5). The least direct gap lies at a point near k = (0.08, 0.52, −0.5). Here k is in the reciprocal axes of the conventional cell."], "on_the_method": {"known_error": "On compounds with a large volume per atom in our tests, it missed measured formation enthalpies by 0.06 eV per atom and volumes by 1.7% on average. Its competing phases and elements may have used any of our builds. Put on one zero, their energies agreed within 0.13 meV per atom in nine of ten, but about one magnetic run in fifty ended in another state."}}, "run_times": {"relaxation_and_ground_state": ["The learned potential PET-MAD, first guess at the structure, which DFT may not use (11 atoms): 17 s on 4 vCPUs (AMD EPYC).", "r²SCAN+rVV10 single point (11 atoms, 36 k-points, spin-polarised): 20 s on 4 vCPUs (Intel Xeon).", "r²SCAN+rVV10 single point (11 atoms, 144 k-points): 7 s on 16 vCPUs (Intel Xeon).", "r²SCAN+rVV10 relaxation (11 atoms, 36 k-points, 6 steps): 13 s on 16 vCPUs (Intel Xeon).", "r²SCAN+rVV10 single point with band energies (11 atoms, 36 k-points, bands at 87 k-points): 7 s on 16 vCPUs (Intel Xeon).", "r²SCAN+rVV10 single point with band energies, 2 runs (11 atoms, 36 k-points): 15 s (bands at 15 k-points) and 22 s (bands at 33 k-points) on 4 vCPUs (Intel Xeon).", "Together these used 12 vCPU-minutes."]}}